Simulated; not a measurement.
{"formula": "Ti2Ga", "space_group": "P6_3/mmc", "property": "magnetic moments under pressure", "method": {"name": "r²SCAN, from cells of slightly less and more volume with the shape and atoms relaxed, at 0 K", "program": "dft", "known_error": "In our tests of r²SCAN on three strongly magnetic metals, the net moment's fall with pressure was within 12% of the measured one in two of them, but three times too small in YFe₂, and in 29 crystals whose d ln m/d ln V was 1 or more, another meta-GGA found no magnetic order in half, and typically differed by a factor of two in the rest."}, "notes": ["The remaining notes are on the crystal's structure and ground state.", "r²SCAN can give a metal moments that are too large, or that the real one lacks, and can choose the wrong order."], "caution": "The crystal's structure or ground state is in some doubt; see the notes after the results.", "structure": {"cell": {"a": 4.519, "c": 5.467}, "sites": [["Ti", "2a", 0, 0, 0], ["Ti", "2c", "1/3", "2/3", 0.25], ["Ga", "2d", "1/3", "2/3", 0.75]], "relaxed_in": "r²SCAN", "starting_structure": "a measured one from the Crystallography Open Database"}, "values": {"log_moment_slope_with_log_volume": 3.34, "hydrostatic_bulk_modulus_GPa": 118}, "ground_state": {"method": "r²SCAN", "program": "dft", "energy_above_hull_meV_per_atom": 0, "magnetic_order": "ferromagnetic"}, "notes_on_the_results": {"notes": ["With 2% less and more volume (steps of 0.02 in ln V), and the shape and atoms relaxed, in the same magnetic order, the pressure changes by +2.46 and −2.26 GPa, which is a bulk modulus of 118 GPa. Each 1% of volume changes a by 0.29% and c by 0.41%.", "The integral of the spin density's size, which is 0.44 μB per atom, changes by −6.69% when squeezed and by +6.67% when stretched, so d ln m/d ln V is 3.34. The net moment changes by −0.006 and +0.005 μB per formula unit.", "The remaining notes are on the crystal's structure and ground state.", "In its magnetic order, a distortion shifts atoms by up to 0.06 Å, which is averaged out in the structure that is given."]}, "run_times": {"this_property": ["r²SCAN relaxation in a fixed cell, 5 runs (6 atoms, 972 k-points, spin-polarised): from 9 s (1 step) to 16 s (3 steps) on 16 vCPUs (AMD EPYC), summing to 63 s."]}}